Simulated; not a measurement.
{"formula": "Co7Pd", "space_group": "P-6m2", "property": "relaxed structure and formation energy", "method": {"name": "r²SCAN", "program": "dft", "known_error": "On magnetic metals in our tests, it missed measured formation enthalpies by 0.08 eV per atom and volumes by 2% on average. Its competing phases and elements may have used one too. Put on one zero, their energies agreed within 0.13 meV per atom in nine of ten, but about one magnetic run in fifty ended in another state."}, "notes": ["A learned potential took the relaxation's first steps, and DFT finished it. No distortion of lower symmetry was looked for, except any that an order of spins or orbitals brings, so the crystal may be unstable against one.", "The hull is built from a list of measured and predicted phases of these elements, in the same method. Most of those were relaxed by a learned potential and then loosely by DFT, which in a few left the potential's cell as it was.", "In our tests the cohesive energies of 22 transition metals missed by 0.4 eV per atom on average, and a compound carries its elements' errors in proportion.", "The states at the Fermi level are averaged over about 0.1 eV.", "A label such as Co1 counts that element's sites, in the structure's order.", "The formation energy is relative to ferromagnetic fcc Co (lower in r²SCAN than its usual form) and fcc Pd (ferromagnetic in r²SCAN, unlike the real metal; the moments lower it by about 10 meV per atom).", "Our list of phases has no other structure of this formula, so none was compared.", "r²SCAN puts the magnetic metals Cr, Fe and Co too low in energy beside many of their compounds, so one that has been made can seem unstable, most of all where that element is among its competing phases. In our tests, the formation energies of CoSb, Co₂P, Zr₂Co, HfCo₂, FeGe, FeSi and Cr₃Si lay about 0.1 to 0.2 eV per atom above measured ones, but those of Pt's alloys with Cr or Fe (CrPt₃, FePt, FePt₃ and Fe₃Pt) lay about as far below.", "r²SCAN can give a metal moments that are too large, or that the real one lacks, and can choose the wrong order."], "structure": {"cell": {"a": 5.061, "c": 4.07}, "sites": [["Co", "1a", 0, 0, 0], ["Co", "3j", 0.5062, 0.4938, 0], ["Co", "3k", 0.8331, 0.1669, 0.5], ["Pd", "1d", "1/3", "2/3", 0.5]], "relaxed_in": "r²SCAN", "before_relaxation": {"source": "a calculated one from the Alexandria database", "space_group": "P-6m2", "cell": {"a": 5.115, "c": 4.083}, "sites": [["Co", "1a", 0, 0, 0], ["Co", "3j", 0.5071, 0.4929, 0], ["Co", "3k", 0.8321, 0.1679, 0.5], ["Pd", "1d", "1/3", "2/3", 0.5]]}}, "values": {"formation_energy_eV_per_atom": 0.056, "energy_above_hull_meV_per_atom": 60, "cohesive_energy_eV_per_atom": 4.59, "band_gap_eV": 0.0, "states_at_fermi_level_per_eV_per_atom": 0.84, "unenhanced_sommerfeld_coefficient_mJ_per_K2_per_mol_of_atoms": 1.97, "density_g_per_cm3": 9.54, "volume_Å3_per_atom": 11.29, "magnetic_order": "ferromagnetic", "kind_of_order_is_decided_in_this_method": true, "net_moment_μB_per_formula_unit": 13.09, "dimensions_of_bonding": 3, "is_polar": false, "nearest_neighbours_Å": {"Co–Co": 2.44, "Co–Pd": 2.53}, "neighbours": {"Co1": "12 Co (6 at 2.51 and 6 at 2.53 Å) [anticuboctahedron]", "Co2": "10 Co at 2.44 to 2.62 Å and 2 Pd at 2.54 Å [anticuboctahedron]", "Co3": "10 Co (4 at 2.49, 2 at 2.51 and 4 at 2.53 Å) and 2 Pd at 2.53 Å [anticuboctahedron]", "Pd": "12 Co (6 at 2.53 and 6 at 2.54 Å) [anticuboctahedron]"}, "lowest_mixture_of_other_formulas": [{"formula": "Co", "share_of_atoms": 0.812}, {"formula": "CoPd2", "space_group": "I4/mmm", "share_of_atoms": 0.188, "formation_energy_eV_per_atom": -0.025, "structure_is_from": "Alexandria"}], "energy_above_that_mixture_meV_per_atom": 60}, "notes_on_the_results": {"notes": ["The relaxed crystal is itself among the listed phases, one from Alexandria."]}, "run_times": {"relaxation_and_ground_state": ["The learned potential PET-OMat, first guess at the structure, which DFT may not use (8 atoms): 9 s on 4 vCPUs (AMD EPYC).", "r²SCAN single point, 6 runs (8 atoms): from 8 s (150 k-points, spin-polarised) to 47 s (1,200 k-points, spin-polarised) on 4 vCPUs, summing to 2.5 min.", "r²SCAN single point, 7 runs (16 atoms, spin-polarised): from 12 s (320 k-points, light settings) to 1.7 min (384 k-points, light settings) on 16 vCPUs (AMD EPYC), summing to 4.3 min.", "r²SCAN relaxation (8 atoms, 576 k-points, spin-polarised, 6 steps): 44 s on 4 vCPUs (Intel Xeon 6975P-C).", "r²SCAN relaxation, 4 runs (spin-polarised): from 17 s (8 atoms, 576 k-points, 6 steps) to 37 s (16 atoms, 210 k-points, 7 steps) on 16 vCPUs (AMD EPYC), summing to 1.8 min.", "r²SCAN single point, 5 runs (8 atoms, 640 k-points, spin-polarised, light settings): 38 s to 3.6 min each on 4 vCPUs (AMD EPYC), summing to 9.2 min.", "r²SCAN single point with band energies (8 atoms, 1,200 k-points, bands at 209 k-points, spin-polarised): 58 s on 4 vCPUs (AMD EPYC).", "Together these used 2.5 vCPU-hours."]}}